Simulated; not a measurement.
{"material": "amorphous Sn₆₀Zn₃₃Al₇ oxide", "nominal_atomic_percent": {"Al": 2.66, "O": 62.05, "Sn": 22.77, "Zn": 12.52}, "how_its_cells_were_made": "The learned potential PET-MAD-S 1.6 cooled 6 melts of about 100 atoms (starting temperature 3000 to 3600 K) at 66 to 240 K/ps, with its pressure corrected to DFT's, to 45% of their starting temperature, and then to 300 K in a few ps. VASP, in r²SCAN+rVV10 without spin, then relaxed each glass's atoms and volume at 0 K. Springs kept the hot anions from pairing. So fast a quench leaves more disorder than a real glass has, and the composition may really crystallise or unmix.", "cell": "Number 5 of 6. One cell's values scatter about the glass's.", "atoms_in_the_cell": {"Al": 4, "O": 62, "Sn": 22, "Zn": 12}, "structure": {"method": "A learned potential's quench, last relaxed in r²SCAN+rVV10 by our DFT code.", "cubic_cell_side_angstrom": 10.653, "positions_angstrom": {"Al": [[1.92, 6.21, 1.72], [5.17, 4.79, 5.95], [3.94, 1.75, 7.28], [4.12, 2.69, 4.6]], "O": [[0.9, 7.87, 8.2], [7.62, 2.82, 8.04], [4.22, 5.24, 8.62], [5.8, 9.76, 3.77], [10.36, 2.85, 7.27], [3.25, 1.35, 5.66], [0.38, 2.56, 9.91], [9.52, 4.34, 2.66], [5.75, 4.93, 1.48], [3.69, 3.96, 0.13], [3.51, 8.13, 8.56], [6.79, 5.19, 6.55], [0.77, 0.01, 6.75], [2.7, 9.14, 6.04], [5.98, 7.59, 2.0], [9.93, 10.6, 1.22], [8.24, 2.36, 5.38], [1.72, 9.95, 1.53], [7.42, 9.7, 1.44], [0.37, 9.58, 4.11], [9.76, 4.51, 5.16], [6.01, 7.29, 9.93], [5.54, 1.79, 3.91], [5.14, 4.46, 4.25], [0.77, 10.55, 9.35], [3.36, 2.07, 3.02], [2.79, 1.7, 0.15], [1.42, 6.02, 6.29], [9.03, 5.58, 7.82], [0.68, 2.39, 1.87], [1.47, 5.45, 9.02], [8.85, 10.52, 7.3], [3.37, 6.85, 0.75], [6.95, 6.81, 4.21], [5.18, 2.01, 8.68], [9.13, 7.91, 10.05], [3.22, 10.05, 3.68], [0.92, 7.53, 1.02], [6.05, 10.13, 9.25], [2.49, 2.75, 7.79], [0.55, 1.83, 4.68], [9.29, 7.51, 5.67], [2.59, 3.81, 4.9], [6.65, 4.79, 9.76], [9.2, 7.73, 2.75], [6.05, 0.54, 6.46], [1.08, 6.44, 3.37], [7.52, 7.84, 8.0], [3.95, 6.03, 6.16], [4.45, 10.01, 0.89], [3.47, 0.27, 8.37], [5.63, 8.25, 6.29], [3.15, 5.14, 2.64], [8.14, 9.78, 4.61], [8.55, 0.62, 9.6], [6.08, 1.57, 0.68], [3.86, 7.24, 3.86], [4.84, 3.15, 6.43], [1.31, 4.69, 0.9], [8.3, 1.42, 3.01], [9.48, 5.45, 10.51], [8.46, 2.77, 0.59]], "Sn": [[2.16, 3.65, 9.47], [2.07, 9.53, 7.95], [2.63, 3.34, 1.81], [2.52, 5.78, 4.62], [10.27, 1.11, 8.19], [7.05, 0.89, 8.11], [7.39, 8.57, 3.12], [7.97, 6.35, 9.46], [5.32, 6.03, 3.05], [8.08, 0.85, 1.03], [0.06, 8.93, 2.21], [1.79, 0.17, 4.86], [2.75, 6.43, 7.79], [7.36, 7.15, 6.15], [4.83, 5.74, 10.49], [7.03, 0.82, 4.69], [9.61, 2.75, 3.9], [0.97, 0.84, 0.52], [4.34, 8.91, 4.9], [4.56, 0.76, 10.13], [10.09, 3.85, 0.79], [8.66, 3.9, 6.74]], "Zn": [[9.81, 6.06, 3.8], [9.74, 9.48, 5.64], [3.05, 8.7, 1.0], [8.75, 9.28, 8.88], [1.32, 3.08, 6.13], [6.67, 3.46, 0.69], [4.58, 0.48, 2.68], [5.47, 8.49, 8.25], [10.44, 6.69, 7.0], [0.21, 6.9, 9.94], [6.03, 8.83, 0.44], [5.85, 3.81, 8.29]]}}, "density": {"method": "The volume that VASP's r²SCAN+rVV10 gave after the learned potential's quench.", "known_error": "It was 4% from the measured density (root mean square) in 45 oxide glasses and dense films.", "g_per_cm3": 6.18}, "thermal_conductivity": {"method": "Calculated by the harmonic theory of Allen and Feldman, in r²SCAN+rVV10 without spin, by our plane-wave PAW DFT code. That relaxed the cell's atoms again at its volume, to 0.003 eV/Å, and found its force constants by perturbation theory, at 500 eV and Γ. They were interpolated to 4×4×4 wavevectors, with the long-ranged forces of the Born charges. A mode's diffusivity sums its couplings to the others by the heat flux, and we gave that sum's delta function a Gaussian's standard deviation of 1.1 meV, which is four spacings of the lower half of the modes. The modes have Bose–Einstein statistics, and the structure is frozen at every temperature. Anharmonicity, the long free paths of sound waves, any electrons' heat and a film's interfaces are left out.", "known_error": "It usually reads low, and it failed its check on films. For about 55 bulk oxide glasses at room temperature, it gave a median 0.8 of the measured value, and 0.65 to 1.1 for eight in ten. About a quarter of those were measured as diffusivities, which we multiplied by our own heat capacities. For 19 oxide and nitride films the median was 0.8 too, but that range was 0.5 to 1.6, and it predicted the changes between one laboratory's films no better than assuming none. In–Zn and In–Ga–Zn oxides read 0.45 to 0.75, and no oxide of Hf or Zr could be checked. Other temperatures are nearly unchecked, and the cold values can be much lower still, as Si₃N₄'s was at 100 K.", "cautions": ["Some of these results are doubtful; see the notes after them."], "at_300_k_w_per_m_k": 0.853, "along_x_y_and_z_at_300_k_w_per_m_k": [0.827, 0.859, 0.872], "by_temperature_w_per_m_k": {"100 K": 0.458, "150 K": 0.614, "200 K": 0.723, "250 K": 0.799, "300 K": 0.853, "400 K": 0.918, "500 K": 0.954, "600 K": 0.976}, "notes_on_the_results": {"cautions": ["In this cell, the Bragg reflections are near or over our limit for a glass, so there may be some crystalline order."]}}, "dielectric_response": {"method": "Perturbation theory in r²SCAN+rVV10 by our DFT code, on a shifted 2×2×2 mesh, with the ions' part from the harmonic modes at Γ. One soft mode can dominate that part in a cell.", "known_error": "These weren't themselves checked against measurements. In 356 oxide cells both constants were a median 2% above those of a method in VASP, whose static constant erred by about 25% against measured oxides. That one was 1.6 to 1.8 times too high for five of nine films with much La or Zr, and only 0.4 to 0.6 of the four highest measured constants, those of Nb₂O₅, SrTa₂O₆, LaLuO₃ and a bismuth borate.", "electronic_dielectric_constant": 4.15, "static_dielectric_constant": 14.5, "mean_born_charges_e": {"Al": 2.98, "O": -2.06, "Sn": 4.04, "Zn": 2.26}}, "notes_on_the_results": {"remarks": ["1 of the 6 melts showed Bragg peaks at first, and ended amorphous only when cooled again, faster."]}, "run_times": ["r²SCAN+rVV10 relaxation, perturbation theory with a field and Allen–Feldman sums in our DFT code (100 atoms): 700 s on 16 vCPUs (AMD EPYC)."]}